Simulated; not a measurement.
{"formula": "SrGa4O7", "space_group": "C2/c", "property": "core-level binding energy in X-ray photoemission", "of": {"line": "O 1s"}, "method": {"name": "HSE06 without the valence electrons' spin–orbit coupling, with a core electron taken out of one atom in a supercell of 48 atoms, and the valence electrons relaxed (ΔSCF)", "program": "dft", "known_error": "In our tests without moments, this calculation in HSE06 missed 25 measured lines of B to Ti by 0.45 eV on average, mostly on the low side."}, "notes": ["The hole leaves the supercell charged. The DFT code adds 0.75 eV for its periodic images, with the electrons' permittivity of 3.1 to 3.2 that it gives in r²SCAN.", "Counted from the valence band's top, an energy tells as much of that top as of the atom's charge, and a spectrum that is counted from the Fermi level would lie higher.", "The sites of O are numbered as the structure lists them, and a value without a site is the mean over its atoms.", "The energies are the calculation's own, with no measured line to set their scale. In the supercell, the DFT code's search for a lower state of the electrons was off. Satellites, vibrations and surfaces are left out.", "The remaining notes are on the crystal's structure and ground state.", "The gap in r²SCAN is typically 20 to 30% too narrow, by our tests."], "structure": {"cell": {"a": 13.488, "b": 9.214, "c": 5.712, "beta": 105.81}, "sites": [["Sr", "4e", 0, 0.1869, 0.25], ["Ga", "8f", 0.1195, 0.4396, 0.7595], ["Ga", "8f", 0.1684, 0.0881, 0.7971], ["O", "4e", 0, 0.4651, 0.25], ["O", "8f", 0.1163, 0.0456, 0.053], ["O", "8f", 0.1205, 0.2576, 0.6466], ["O", "8f", 0.1887, 0.4375, 0.0946]], "relaxed_in": "r²SCAN", "starting_structure": "a measured one from the Crystallography Open Database"}, "values": {"binding_energy_from_the_valence_band_top_eV": 527.19, "binding_energy_from_the_valence_band_top_by_site_eV": {"O1": 526.91, "O2": 526.91, "O3": 526.94, "O4": 527.85}, "counted_from": "the valence band's top"}, "ground_state": {"method": "r²SCAN", "program": "dft", "energy_above_hull_meV_per_atom": 4, "magnetic_order": "none"}, "notes_on_the_results": {"notes": ["The same calculation in plain r²SCAN gives a mean of 528.70 eV. Part of that difference is the core's own, and alike in all of the element's crystals."]}, "run_times": {"this_property": ["HSE06 single point (24 atoms, 18 k-points): 66 s on 16 vCPUs (AMD EPYC).", "r²SCAN DFPT permittivity and Born charges with their ground state (24 atoms, 32 k-points, 192-point k-mesh for the field's response in a reduced basis): 3.2 min on 16 vCPUs (AMD EPYC).", "pydefect, image-charge correction: 1 s on 4 vCPUs (AMD EPYC).", "HSE06 ΔSCF core-level binding energy from a ground state and a spin-polarised core-hole run, 4 runs (48 atoms, 9 k-points): 8.8 to 42 min each on 16 vCPUs, summing to 92 min.", "r²SCAN single point (24 atoms, 18 k-points): 15 s on 4 vCPUs (Intel Xeon).", "r²SCAN ΔSCF core-level binding energy from a ground state and a spin-polarised core-hole run, 4 runs (48 atoms, 9 k-points): 31 to 80 s each on 16 vCPUs, summing to 3.0 min.", "Together these used 27 vCPU-hours."]}}